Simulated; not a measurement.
{"title": "Ga in place of Ge, by its depth in Ge(001)-2×1, strained by −3.0% in its plane", "sort": "surface segregation", "process": "epitaxy on Ge from the vapour, or its doping, pretreatment or contamination", "equation": "Ga (deep) + Ge (shallow) → Ga (shallow) + Ge (deep)", "surface": "Ge(001)-2×1, strained by −3.0% in its plane: rows of dimers, four to a cell. It is clean.", "series": [{"series": "surface segregation, as the dopant changes (crystal: Ge; face: (001)-2×1; cover: none; strain: strained by −3.0% in its plane; in a cell of four dimers)", "what_changes": "the dopant", "here": "Ga"}, {"series": "surface segregation, as the strain changes (dopant: Ga; crystal: Ge; face: (001)-2×1; cover: none; in a cell of four dimers)", "what_changes": "the strain", "here": "strained by −3.0% in its plane"}, {"series": "surface segregation, as the crystal changes (dopant: Ga; face: (001)-2×1; cover: none; strain: strained by −3.0% in its plane)", "what_changes": "the crystal", "here": "Ge, in a cell of four dimers"}], "method": {"slab": "The slab has 14 atomic layers, and was built, before its strain, at the bulk's r²SCAN+rVV10 lattice constants. Its lowest two layers are held, as is the underside's ending of H. The top's reconstruction and cover were chosen, and weren't tested against others. The dopant was relaxed from the lattice's sites. No other form, such as an interstitial, was searched for. For this record DFT relaxed all but the 32 held atoms of the slab's 128 (GaGe₁₁₁H₁₆), in a periodic cell of 10.97 by 10.97 Å at 90° (1.20 nm²) that is 32.5 Å high.", "dft": "Plane-wave PAW DFT in our DFT code, with a cutoff of 510 eV (around which the plane waves fade out), a 2×2 mesh of k-points shifted from Γ by 0.5 and 0.5 of a step, Gaussian smearing of 0.02 eV and a dipole correction. Structures were converged on r²SCAN+rVV10's own forces, to 0.03 eV/Å unless a doubt says otherwise, by our optimiser, in which a learned potential only chooses the next point. Each energy is then a single point with a search for lower electronic states, magnetic ones included. The values in HSE06-D3(BJ), rev-vdW-DF2 and RPBE are such single points on r²SCAN+rVV10's structures, and not those methods' own minima or saddles. RPBE has no dispersion term, so can put a state that dispersion binds, as it does a large adsorbed molecule, far too high.", "search": "Each slab was relaxed by DFT from the built lattice, with no search for rebuilt forms, so a lower form may exist.", "warnings": "The optimiser's points go through the program's interface for dynamics, which can warn of a trajectory's energy whenever the search jumps to an unrelated structure. A real change of electronic state at a given structure shows against its single point, and is then listed as a doubt."}, "known_errors": ["This sort of step missed our check against measurements. Against 6 measured segregation enthalpies on Si(001) and Ge(001), r²SCAN+rVV10 was off by 0.29 eV on average (53% of their mean size), and too low in 4. On the same structures the error was 0.30 eV (53%) in HSE06-D3(BJ), 0.26 eV (47%) in rev-vdW-DF2, 0.28 eV (51%) in RPBE. Of 9 differences over 0.3 eV between those cases, r²SCAN+rVV10 had the right sign in 8, and was off by 0.39 eV (72%) on average. The references are all one laboratory's, from growth that may not have reached equilibrium, and no compound was checked.", "On our structures, mostly of non-metals, VASP's single points repeated 133 of r²SCAN+rVV10's barriers to 0.008 eV on average (1% of their mean size), and 159 reaction energies to 0.012 eV (1%). A finer k-mesh moved such values by under 0.01 eV on average (under 1%), and by 0.17 eV at most.", "Segregation energies can depend more on the k-mesh than that average, where the dopant gives a carrier. A dopant can also give its carrier to the surface's own states, and its energy then needn't have levelled off by the deep reference's layer.", "Energies are electronic ones, extrapolated to no smearing, with no zero-point, thermal or entropy terms and no spin–orbit coupling. They hold for this slab and coverage, and the slab's size wasn't varied for this case."], "values": [{"quantity": "segregation energy to the top atomic layer", "definition": "The neutral slab's energy with the Ga atom there, less that with it in the ninth atomic layer, so it's negative where the shallower site is favoured. There is one Ga atom to 120 Å² of the face, so neither state is the dilute bulk's.", "eV": {"r²SCAN+rVV10": -0.37, "HSE06-D3(BJ)": -0.43, "rev-vdW-DF2": -0.33, "RPBE": -0.4}, "agreement": "The slab's 3 methods with dispersion agree on the sign, and span 0.10 eV, or 27% of r²SCAN+rVV10's value. RPBE, without dispersion, has the same sign as r²SCAN+rVV10."}, {"quantity": "segregation energy to the second atomic layer", "definition": "As for the value before, at this site.", "eV": {"r²SCAN+rVV10": 0.02, "HSE06-D3(BJ)": 0.0, "rev-vdW-DF2": 0.02, "RPBE": -0.02}, "agreement": "The slab's 3 methods with dispersion span 0.02 eV."}, {"quantity": "segregation energy to the third atomic layer (between the dimer rows)", "definition": "As for the value before, at this site.", "eV": {"r²SCAN+rVV10": -0.11, "HSE06-D3(BJ)": -0.14, "rev-vdW-DF2": -0.09, "RPBE": -0.13}, "agreement": "The slab's 3 methods with dispersion agree on the sign, and span 0.05 eV, or 45% of r²SCAN+rVV10's value. RPBE, without dispersion, has the same sign as r²SCAN+rVV10."}, {"quantity": "segregation energy to the third atomic layer (under a dimer row)", "definition": "As for the value before, at this site.", "eV": {"r²SCAN+rVV10": -0.04, "HSE06-D3(BJ)": -0.03, "rev-vdW-DF2": -0.03, "RPBE": -0.05}, "agreement": "The slab's 3 methods with dispersion agree on the sign, and span 0.01 eV. RPBE, without dispersion, has the same sign as r²SCAN+rVV10."}, {"quantity": "segregation energy to the fourth atomic layer (between the dimer rows)", "definition": "As for the value before, at this site.", "eV": {"r²SCAN+rVV10": -0.05, "HSE06-D3(BJ)": -0.07, "rev-vdW-DF2": -0.03, "RPBE": -0.06}, "agreement": "The slab's 3 methods with dispersion agree on the sign, and span 0.04 eV. RPBE, without dispersion, has the same sign as r²SCAN+rVV10."}, {"quantity": "segregation energy to the fourth atomic layer (under a dimer row)", "definition": "As for the value before, at this site.", "eV": {"r²SCAN+rVV10": 0.06, "HSE06-D3(BJ)": 0.04, "rev-vdW-DF2": 0.05, "RPBE": 0.02}, "agreement": "The slab's 3 methods with dispersion agree on the sign, and span 0.02 eV."}, {"quantity": "segregation energy to the sixth atomic layer", "definition": "As for the value before, at this site.", "eV": {"r²SCAN+rVV10": -0.01, "HSE06-D3(BJ)": -0.02, "rev-vdW-DF2": 0.0, "RPBE": -0.02}, "agreement": "The slab's 3 methods with dispersion span 0.02 eV."}], "notes": ["In HSE06-D3(BJ) the total moment of 8 of the states doesn't fit the number of electrons, since levels are partly filled over the k-points. A state with a gap may lie lower in that method."], "states": {"about": "All of these are r²SCAN+rVV10's, unless a key names another method. An atom's number is its place in the cell, and a bonded neighbour is any atom within about 1.3 times the sum of the covalent radii, which at a saddle can be a mere contact. Bader's charges are left out where their basins were doubtful, and on a slab with covalent bonds between like atoms, where their signs can mislead. Löwdin's are on another scale, and are too positive by the electrons that their orbitals miss, as their mean shows. A slab's gap and edges are those of the whole thin slab at its k-points, surface states and underside included, so they aren't the material's own. Those points omit Γ, so they can overstate even the slab's gap, and serve only to compare states. The dipole is the whole cell's, and is positive where its positive end is on top.", "each": [{"state": "Ga in the top atomic layer", "formula": "GaGe₁₁₁H₁₆", "forms_relaxed_by_dft": 2, "bonded_neighbours_Å": {"Ga6": "Ge12 2.46, Ge13 2.46, Ge8 2.51"}, "loewdin_charges_e": {"Ga6": 0.13, "mean of all atoms": 0.03}, "gap_eV": {"r²SCAN+rVV10": 0.0, "HSE06-D3(BJ)": 0.0}, "dipole_e_Å": -0.2, "positions_Å": "Ga6 6.28 6.28 25.38; Ge8 7.97 7.96 26.17; Ge12 6.97 4.11 24.45; Ge13 4.11 6.97 24.45"}, {"state": "Ga in the second atomic layer", "formula": "GaGe₁₁₁H₁₆", "forms_relaxed_by_dft": 4, "bonded_neighbours_Å": {"Ga12": "Ge6 2.41, Ge20 2.42, Ge4 2.48, Ge22 2.55"}, "loewdin_charges_e": {"Ga12": -0.09, "mean of all atoms": 0.03}, "gap_eV": {"r²SCAN+rVV10": 0.0, "HSE06-D3(BJ)": 0.0}, "dipole_e_Å": -0.26, "positions_Å": "Ge4 8.74 3.03 26.16; Ge6 6.30 6.08 25.28; Ga12 7.06 3.91 24.56; Ge20 5.54 2.73 23.09; Ge22 8.13 5.52 22.91"}, {"state": "Ga in the third atomic layer (between the dimer rows)", "formula": "GaGe₁₁₁H₁₆", "forms_relaxed_by_dft": 2, "bonded_neighbours_Å": {"Ga20": "Ge9 2.42, Ge12 2.42, Ge26 2.44, Ge27 2.44"}, "loewdin_charges_e": {"Ga20": -0.11, "mean of all atoms": 0.03}, "gap_eV": {"r²SCAN+rVV10": 0.0, "HSE06-D3(BJ)": 0.0}, "dipole_e_Å": -0.22, "positions_Å": "Ge9 3.97 1.45 24.47; Ge12 7.01 4.03 24.47; Ga20 5.49 2.74 23.10; Ge26 6.80 1.37 21.56; Ge27 4.18 4.11 21.56"}, {"state": "Ga in the third atomic layer (under a dimer row)", "formula": "GaGe₁₁₁H₁₆", "forms_relaxed_by_dft": 2, "bonded_neighbours_Å": {"Ga22": "Ge28 2.43, Ge30 2.43, Ge14 2.50, Ge12 2.50"}, "loewdin_charges_e": {"Ga22": -0.1, "mean of all atoms": 0.03}, "gap_eV": {"r²SCAN+rVV10": 0.0, "HSE06-D3(BJ)": 0.0}, "dipole_e_Å": -0.28, "positions_Å": "Ge12 7.00 3.96 24.53; Ge14 9.46 7.01 24.53; Ga22 8.23 5.49 22.97; Ge28 9.51 4.12 21.42; Ge30 6.95 6.86 21.42"}, {"state": "Ga in the fourth atomic layer (between the dimer rows)", "formula": "GaGe₁₁₁H₁₆", "forms_relaxed_by_dft": 2, "bonded_neighbours_Å": {"Ga27": "Ge38 2.40, Ge35 2.41, Ge21 2.43, Ge20 2.43"}, "loewdin_charges_e": {"Ga27": -0.12, "mean of all atoms": 0.03}, "gap_eV": {"r²SCAN+rVV10": 0.0, "HSE06-D3(BJ)": 0.0}, "dipole_e_Å": -0.16, "positions_Å": "Ge20 5.47 2.77 23.06; Ge21 2.77 5.47 23.06; Ga27 4.15 4.15 21.56; Ge35 2.82 2.82 20.05; Ge38 5.46 5.46 20.03"}, {"state": "Ga in the fourth atomic layer (under a dimer row)", "formula": "GaGe₁₁₁H₁₆", "forms_relaxed_by_dft": 2, "bonded_neighbours_Å": {"Ga30": "Ge40 2.37, Ge38 2.39, Ge22 2.42, Ge24 2.42"}, "loewdin_charges_e": {"Ga30": -0.14, "mean of all atoms": 0.03}, "gap_eV": {"r²SCAN+rVV10": 0.0, "HSE06-D3(BJ)": 0.0}, "dipole_e_Å": -0.2, "positions_Å": "Ge22 8.23 5.49 22.85; Ge24 5.49 8.24 22.85; Ga30 6.90 6.90 21.41; Ge38 5.50 5.50 20.07; Ge40 8.27 8.27 20.05"}, {"state": "Ga in the sixth atomic layer", "formula": "GaGe₁₁₁H₁₆", "forms_relaxed_by_dft": 2, "bonded_neighbours_Å": {"Ga44": "Ge52 2.38, Ge54 2.39, Ge38 2.41, Ge36 2.41"}, "loewdin_charges_e": {"Ga44": -0.13, "mean of all atoms": 0.03}, "gap_eV": {"r²SCAN+rVV10": 0.0, "HSE06-D3(BJ)": 0.0}, "dipole_e_Å": -0.1, "positions_Å": "Ge36 8.15 2.70 20.04; Ge38 5.49 5.45 20.03; Ga44 6.84 4.09 18.57; Ge52 5.50 2.76 17.12; Ge54 8.22 5.47 17.18"}, {"state": "Ga in the ninth atomic layer", "formula": "GaGe₁₁₁H₁₆", "forms_relaxed_by_dft": 2, "bonded_neighbours_Å": {"Ga70": "Ge59 2.38, Ge62 2.39, Ge76 2.40, Ge77 2.40"}, "loewdin_charges_e": {"Ga70": -0.13, "mean of all atoms": 0.03}, "gap_eV": {"r²SCAN+rVV10": 0.0, "HSE06-D3(BJ)": 0.0}, "dipole_e_Å": 0.0, "positions_Å": "Ge59 4.13 4.13 15.65; Ge62 6.84 6.84 15.70; Ga70 5.49 5.49 14.26; Ge76 6.84 4.14 12.80; Ge77 4.14 6.84 12.80"}]}, "run_times": ["r²SCAN+rVV10 relaxation in our DFT code, with the learned potential PET-MAD choosing the steps, 18 runs (128 atoms): 334 to 2,011 s each on 32 vCPUs (AMD EPYC, Intel Xeon).", "r²SCAN+rVV10 single point in our DFT code, with a search for lower electronic states, 18 runs (128 atoms): 183 to 447 s each on 32 vCPUs (AMD EPYC, AMD EPYC 9755, Intel Xeon).", "rev-vdW-DF2 single point in our DFT code, with a search for lower electronic states, 8 runs (128 atoms): 154 to 498 s each on 32 vCPUs (AMD EPYC, Intel Xeon).", "RPBE single point in our DFT code, with a search for lower electronic states, 8 runs (128 atoms): 139 to 448 s each on 32 vCPUs (AMD EPYC, Intel Xeon).", "HSE06-D3(BJ) single point in our DFT code, with a search for lower electronic states, 6 runs (128 atoms): 38 to 40 s each on one H100.", "HSE06-D3(BJ) single point in our DFT code, with a search for lower electronic states, 2 runs (128 atoms): 562 to 588 s each on 60 vCPUs (AMD EPYC)."]}